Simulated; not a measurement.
{"fragment": "CHNH2", "formula": "CH3N", "face": "NiSi(010)", "about": "Part of a network of reactions for the thermal atomic layer deposition of NiSi on itself. The slab was cut from the crystal at rev-vdW-DF2's lattice (a = 5.156, b = 3.364, c = 5.600 Å), and is 6.7 Å thick, with its lowest 40% of atoms held and Ni and Si outermost. In rev-vdW-DF2 its surface energy is 16% above that of the lowest face that was tried, (111), at chemical potentials midway between those of the film's equilibria with its two neighbouring solids. In rev-vdW-DF2's tests of this slab with Cl, CO and an adatom, a finer k-mesh than the energies' moved an energy of adsorption by up to 0.01 eV (0.9%), a wider cell (where the site was the same) by 0.05 eV (3.9%), and more held layers by 0.03 eV (2.3%), where the percentages are of those energies' mean size. Large adsorbates in the wide cell also shift the top atoms sideways, by up to 0.5 Å, which those tests don't cover. ", "method": "Plane-wave PAW DFT. rev-vdW-DF2 made the structures and vibrations, from starts that learned potentials proposed, and r²SCAN+rVV10, optB88-vdW and RPBE are single points on those structures. optB88-vdW is close kin to rev-vdW-DF2, so their agreement shows little, and RPBE has no dispersion, so it binds large fragments too weakly. A star marks what is adsorbed. Each fragment is alone in its cell on a clean face, where a film that grows is crowded and rough. Energies are electronic, with no zero-point energy unless they say so. The slab is Ni40Si40, with its lowest 32 atoms held, in a cell of 1.16 nm² by 22.5 Å, with a dipole correction. Its k-mesh is 2×2 shifted for structures and 3×3 shifted for energies, which are extrapolated from a Gaussian smearing of 0.2 eV. Each energy had a search for lower electronic states. rev-vdW-DF2's also tested for a magnet, and the other methods have spin only where it found one. Free molecules and solids were relaxed in rev-vdW-DF2 too, in cells and meshes of their own, and each method has one cutoff for them and the slab. Atoms count as bonded within 1.22 times the sum of their covalent radii plus 0.1 Å, and hollows of different stacking aren't told apart. Wavenumbers are with the slab held still, so by the reduced mass the stretch of a bond to one of its atoms is too low, by up to about half where that atom is much the lighter.", "search": "The learned potential PET-MAD relaxed 40 starts, which were made by docking it at random sites. It then tried 16 changes to the lowest. Another learned potential relaxed 96 more starts. DFT relaxed 3 of the proposed structures.", "known_errors": ["Against 9 binding energies of H, O and small molecules on Ru, Rh and Ir, derived from measurements, the mean absolute error was 0.33 eV (29% of the mean size) in rev-vdW-DF2, 0.49 (43%) in r²SCAN+rVV10, 0.33 (29%) in optB88-vdW and 0.29 (25%) in RPBE. In rev-vdW-DF2, all of them were too strong. RPBE's error is mostly that of NH₃ and two alkanes, which it binds too weakly or not at all. In rev-vdW-DF2, 7 differences between them of over 0.2 eV (0.61 on average) were 25% off, and 100% had the right sign. So rev-vdW-DF2 missed our pass mark (0.2 eV and 25%, with differences under 50% off and 85% right in sign). Trends between faces are barely tested. No measured case had a halogen, a precursor or a large ligand, or was on Mo or a compound.", "A random 75 early fragments were searched again, about three times as hard and from another seed. In rev-vdW-DF2 that found a state over 0.1 eV lower (3% of a mean formation energy) in 6 of them, by at most 0.8 eV. The larger ones among them had had about 50 to 65 starts on PET-MAD, where later ones have 112."], "formation_energy_eV": {"reaction": "CH4(g) + NH3(g) → CHNH2* + 2 H2(g)", "rev-vdW-DF2": 0.41, "r²SCAN+rVV10": 0.36, "optB88-vdW": 0.42, "RPBE": 1.23, "range": "0.87 eV, 144% of their mean size (0.06 eV without RPBE)", "signs": "agree"}, "in_rev-vdW-DF2": {"bonded": "C to 2 Si; N to 1 Ni", "bonds_to_the_slab_Å": {"C1–Si(s)": [1.96, 1.97], "N3–Ni(s)": [2.04]}, "own_bonds_Å": {"C1–H2": 1.1, "C1–N3": 1.5, "N3–H4": 1.03, "N3–H5": 1.03}, "bader_charge_e": -1.12, "bader_charges_e": {"C1": -0.9, "H2": 0.03, "N3": -0.98, "H4": 0.36, "H5": 0.37}, "work_function_eV": {"clean": 5.01, "with_it": 4.37}, "d_band_centre_of_the_bonded_atoms_when_clean_eV": -1.77, "largest_move_of_a_slab_atom_Å": 0.2, "wavenumbers_cm-1": "198 283 373 463 544 584 904 923 982 1124 1215 1561 2937 3272 3388", "poses_and_their_eV_above_it_on_the_structures_mesh": [["C to 2 Si; N to 1 Ni", 0.0], ["C to 2 Si; N to 1 Ni", 0.17], ["C to 1 Ni and 1 Si; N to 1 Si", 0.22]], "structure_Å": "C1 0.00 0.00 1.31; H2 -0.59 -0.33 2.18; N3 1.28 0.69 1.68; H4 1.15 1.68 1.91; H5 1.71 0.23 2.49; Si(s) 0.80 -1.25 0.02; Si(s) -1.07 1.05 0.05; Ni(s) 2.50 0.41 0.07"}, "run_times": ["a search for a fragment's poses with the learned potential PET-MAD (85 atoms): 243 s on 16 vCPUs (Intel Xeon).", "relaxations with a learned potential, and not DFT (85 atoms): 13 s on one shared H100.", "rev-vdW-DF2 relaxation of a slab, 4 runs (80 to 85 atoms): 40 to 115 s each on 16 vCPUs (AMD EPYC, Intel Xeon).", "rev-vdW-DF2 single point on a slab, with a search for lower electronic states, 3 runs (80 to 85 atoms): 25 to 288 s each on 16 vCPUs (AMD EPYC, Intel Xeon).", "r²SCAN+rVV10 single point on a slab, with a search for lower electronic states, 2 runs (80 to 85 atoms): 158 to 243 s each on 16 vCPUs (AMD EPYC, Intel Xeon).", "optB88-vdW single point on a slab, with a search for lower electronic states, 2 runs (80 to 85 atoms): 48 to 94 s each on 16 vCPUs (Intel Xeon).", "RPBE single point on a slab, with a search for lower electronic states, 2 runs (80 to 85 atoms): 28 to 95 s each on 16 vCPUs (AMD EPYC, Intel Xeon).", "rev-vdW-DF2 force constants of an adsorbate by finite differences in the DFT code (85 atoms): 744 s on 16 vCPUs (Intel Xeon)."]}